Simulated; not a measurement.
{"formula": "InCrF4", "space_group": "C2/m", "property": "relaxed structure and formation energy", "method": {"name": "r²SCAN+U+rVV10 (U = 1 eV on Cr)", "program": "dft", "known_error": "On oxides and halides with a U in our tests, it missed measured formation enthalpies by 0.03 eV per atom and volumes by 2% on average; but in 131 F-rich crystals, r²SCAN+rVV10, mostly without a U, made every volume smaller than the measured one, by 6% on average. Its competing phases and elements may have used any of our builds. Put on one zero, their energies agreed within 0.13 meV per atom in nine of ten, but about one magnetic run in fifty ended in another state."}, "notes": ["A learned potential took the relaxation's first steps, and DFT finished it. No distortion of lower symmetry was looked for, except any that an order of spins or orbitals brings, so the crystal may be unstable against one.", "The hull is built from a list of measured and predicted phases of these elements, in the same method. Most of those were relaxed by a learned potential and then loosely by DFT, which in a few left the potential's cell as it was.", "The energies of the metals with a U, and of O₂, F₂ and Cl₂, each have a shift that is fitted to measured formation enthalpies.", "In our tests on fluorides of Cr and Co, the method favoured the metal's higher valence by about 0.2 eV per metal atom, which bears on the energy above the hull.", "A label such as F1 counts that element's sites, in the structure's order.", "The formation energy is relative to fcc In, Cr's fitted energy and F₂'s fitted energy.", "In our tests on five chlorides and bromides, the gap in r²SCAN with a U was up to 1.5 eV too narrow. We have tested no fluoride, whose gap may be several eV too narrow.", "r²SCAN+U+rVV10 can choose the wrong magnetic order, or give one to a crystal that really has none."], "caution": "Some of these results are doubtful; see the notes after them.", "values": {"formation_energy_eV_per_atom": -2.607, "energy_above_hull_meV_per_atom": 49, "band_gap_eV": 1.2, "gap_is_direct": false, "least_direct_gap_eV": 1.36, "density_g_per_cm3": 4.2, "volume_Å3_per_atom": 15.98, "magnetic_order": "ferromagnetic", "kind_of_order_is_decided_in_this_method": false, "net_moment_μB_per_formula_unit": 3.0, "dimensions_of_bonding": 2, "is_polar": false, "nearest_neighbours_Å": {"Cr–F": 1.89, "In–F": 2.47}, "neighbours": {"In": "4 F (2 at 2.47 and 2 at 2.53 Å) [InF₄, all to one side, with angles of 65, 71, 74 and 106°]", "Cr": "6 F (2 at 1.89 and 4 at 1.93 Å) [CrF₆ octahedron, angles 80 to 100°]", "F1": "2 Cr at 1.93 Å (100° apart)", "F2": "2 Cr at 1.93 Å (100° apart)", "F3": "1 Cr at 1.89 Å and 2 In at 2.47 and 2.53 Å"}, "shortest_distances_of_other_pairs_Å": {"Cr–Cr": 2.95, "In–In": 3.66, "In–Cr": 3.82}, "lowest_mixture_of_other_formulas": [{"formula": "CrF3", "space_group": "R-3c", "share_of_atoms": 0.444, "formation_energy_eV_per_atom": -3.045, "structure_is_from": "the Materials Project"}, {"formula": "InCrF6", "space_group": "R-3", "share_of_atoms": 0.444, "formation_energy_eV_per_atom": -2.931, "structure_is_from": "Alexandria"}, {"formula": "In", "share_of_atoms": 0.111}], "energy_above_that_mixture_meV_per_atom": 49}, "structure": {"cell": {"a": 12.94, "b": 5.898, "c": 5.102, "beta": 99.91}, "sites": [["In", "4i", 0.2332, 0, 0.7016], ["Cr", "4g", 0, 0.2503, 0], ["F", "4i", 0.021, 0, 0.2473], ["F", "4i", 0.4753, 0, 0.7527], ["F", "8j", 0.1446, 0.2507, 0.9801]], "relaxed_in": "r²SCAN+U+rVV10 (U = 1 eV on Cr)", "before_relaxation": {"source": "a calculated one from the Alexandria database", "space_group": "P-1", "cell": {"a": 6.096, "b": 6.809, "c": 7.013, "alpha": 115.46, "beta": 102.06, "gamma": 102.85}, "sites": [["In", "2i", 0.245, 0.3651, 0.1181], ["Cr", "2i", 0.2501, 0.0002, 0.4998], ["F", "2i", 0.0019, 0.1122, 0.395], ["F", "2i", 0.1101, 0.7152, 0.2148], ["F", "2i", 0.3902, 0.2865, 0.7836], ["F", "2i", 0.494, 0.8822, 0.5996]]}}, "notes_on_the_results": {"notes": ["The crystal's relaxation moved far from the starting structure.", "The crystal's relaxation began in space group P-1 with 12 atoms in the primitive cell, and ended within 0.03 Å of the higher symmetry of space group C2/m.", "Through its 4 F, In shares edges with 2 In, and corners with 4 Cr. Through its 6 F, Cr shares edges with 2 Cr, and corners with 4 In.", "The strongest bonds, judged by their lengths, form layers, and the shortest contact between those is F–F at 2.72 Å.", "Another structure of this formula, one from Alexandria in space group C2/c, lies 47 meV per atom below the crystal. That structure has a formation energy of −2.654 eV per atom and 13.8 Å³ per atom, and is listed with 12 atoms in its primitive cell. On its own mesh of k-points, that structure's gap is 1.0 eV in r²SCAN+U+rVV10 (a full calculation may find another magnetic order, and a gap that differs by about 1 eV).", "The magnetic order is undecided, since the lowest states are too close to rank with confidence.", "The gap depends on the order: in r²SCAN+U+rVV10 and on the same k-points, another state, with opposed spins and no net moment, has a gap that is 0.18 eV wider.", "Occupations of the d shells' natural orbitals, out of 1 for each spin, with U = 1 eV on Cr: Cr, majority 0.98 × 3, 0.26, 0.23 and minority 0.21, 0.19, 0.10, 0.08, 0.07.", "The band gap is indirect, from Γ to a point near k = (0.05, 0.29, −0.5). Both edges of the gap belong to the majority spin. The least direct gap within one spin lies at Γ. Here k is in the reciprocal axes of the conventional cell."]}, "run_times": {"relaxation_and_ground_state": ["The learned potential PET-OMat, first guess at the structure, which DFT may not use (12 atoms): 11 s on 4 vCPUs (AMD EPYC).", "r²SCAN+U+rVV10 single point, 23 runs (spin-polarised): from 7 s (12 atoms, 48 k-points, light settings) to 18 s (24 atoms, 72 k-points, light settings) on 16 vCPUs (AMD EPYC), summing to 3.7 min.", "r²SCAN+U+rVV10 single point (12 atoms, 48 k-points, light settings): 9 s on 4 vCPUs (AMD EPYC).", "r²SCAN+U+rVV10 relaxation, 7 runs (spin-polarised): from 9 s (12 atoms, 48 k-points, 2 steps) to 30 s (12 atoms, 240 k-points, 2 steps) on 16 vCPUs (AMD EPYC), summing to 2.5 min.", "r²SCAN+U+rVV10 single point with band energies, 2 runs (12 atoms, 240 k-points, spin-polarised): 25 s (bands at 22 k-points) and 38 s (bands at 190 k-points) on 16 vCPUs (AMD EPYC).", "Together these used 2.0 vCPU-hours."]}}